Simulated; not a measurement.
{"formula": "DyMgIn", "space_group": "P-62m", "property": "Seebeck coefficient against doping and temperature", "of": {"carriers": "holes"}, "method": {"name": "Boltzmann equation at a constant relaxation time, on HSE06's bands without spin–orbit coupling, as our own script fitted them to its levels and r²SCAN's", "program": "Our DFT code and BoltzTraP2 26.3.1", "known_error": "In our tests on five undoped semimetals at 300 K, it had the wrong sign in two, and missed the measured coefficients by 8 to 79 μV/K, while it gave another, Fe₂VAl, a false gap of about 1 eV. In later tests with our DFT code on ScAs and WSi₂, whose bands overlap by over 1 eV, it had the right signs, and missed their small coefficients by up to 7 μV/K. Our only test on a doped crystal whose bands overlap by over 0.1 eV in r²SCAN was Cu₃SbSe₄, which is really a semiconductor, and there it missed measured coefficients by up to 370 μV/K. Those tests were with spin–orbit coupling."}, "notes": ["Each mass is that of one parabolic band with as many holes and the same conductivity or Seebeck coefficient. Those are of the holes alone, and count the undoped crystal's own among them.", "The values without an axis are for grains of all orientations side by side.", "While one sign of carrier conducts, the coefficient depends on how the relaxation time changes with energy, and not on its length. The second set of values has scattering in proportion to the density of states, which in doped crystals missed measurements by more, nearly always falling short, and sometimes had the wrong sign. Among undoped semimetals it had the measured sign in CoSi, NbP, NbAs, TaAs and ScAs, but on r²SCAN's bands not in Fe₂VAl.", "Doping only moves the Fermi level in the static crystal's bands, which is crude at 10²¹ per cm³. Phonon drag and polarons are left out, and whether the crystal can be so doped or so heated isn't calculated.", "The remaining notes are on the crystal's structure and ground state.", "Dy is calculated as trivalent, with its 4f electrons held in the core, so their moment and levels are left out. Its PAW file is pslibrary's, regenerated with an added f projector that was set by agreement with VASP."], "caution": "Some of these results are doubtful; see the notes after them.", "structure": {"cell": {"a": 7.496, "c": 4.658}, "sites": [["Dy", "3f", 0.4348, 0, 0], ["Mg", "3g", 0.7587, 0, 0.5], ["In", "1a", 0, 0, 0], ["In", "2d", "1/3", "2/3", 0.5]], "relaxed_in": "r²SCAN", "starting_structure": "a calculated one from the Materials Project"}, "values": {"net_doping_per_cm3": [1e+18, 1e+19, 1e+20, 1e+21], "seebeck_coefficient_microvolt_per_K": {"300 K": [-11, -11, -11, 15], "600 K": [-21, -21, -21, 25], "900 K": [-26, -26, -24, 28]}, "seebeck_coefficient_with_scattering_by_density_of_states_microvolt_per_K": {"300 K": [5, 5, 3, -15], "600 K": [7, 7, 4, -25], "900 K": [7, 7, 4, -27]}, "seebeck_coefficient_by_axis_microvolt_per_K": {"a": {"300 K": [-3, -3, -3, 12], "600 K": [-7, -7, -6, 24], "900 K": [-12, -12, -8, 34]}, "c": {"300 K": [-16, -16, -17, 20], "600 K": [-31, -31, -33, 25], "900 K": [-37, -37, -37, 22]}}, "conductivity_over_relaxation_time_1e18_per_ohm_m_s": {"300 K": [74, 73, 71, 57], "600 K": [73, 73, 71, 61], "900 K": [74, 73, 72, 67]}, "conductivity_over_relaxation_time_by_axis_1e18_per_ohm_m_s": {"a": {"300 K": [46, 46, 45, 48], "600 K": [46, 46, 46, 49], "900 K": [48, 48, 47, 52]}, "c": {"300 K": [130, 130, 120, 75], "600 K": [130, 130, 120, 85], "900 K": [130, 130, 120, 98]}}, "undoped_seebeck_coefficient_microvolt_per_K": {"300 K": -11, "600 K": -21, "900 K": -26}, "undoped_seebeck_coefficient_with_scattering_by_density_of_states_microvolt_per_K": {"300 K": 5, "600 K": 7, "900 K": 7}, "undoped_seebeck_coefficient_by_axis_microvolt_per_K": {"a": {"300 K": -3, "600 K": -7, "900 K": -13}, "c": {"300 K": -16, "600 K": -31, "900 K": -37}}, "undoped_conductivity_over_relaxation_time_1e18_per_ohm_m_s": {"300 K": 74, "600 K": 73, "900 K": 74}, "undoped_conductivity_over_relaxation_time_by_axis_1e18_per_ohm_m_s": {"a": {"300 K": 46, "600 K": 46, "900 K": 48}, "c": {"300 K": 130, "600 K": 130, "900 K": 130}}, "undoped_carriers_of_each_sign_per_cm3": {"300 K": 3.4e+20, "600 K": 3.6e+20, "900 K": 4.2e+20}, "fermi_level_below_the_valence_band_top_eV": {"300 K": [0.57, 0.58, 0.6, 0.85], "600 K": [0.58, 0.58, 0.6, 0.83], "900 K": [0.59, 0.59, 0.61, 0.81]}, "conductivity_mass_in_electron_masses": {"300 K": [0.32, 0.32, 0.33, 0.5], "600 K": [0.33, 0.33, 0.35, 0.5], "900 K": [0.36, 0.36, 0.38, 0.52]}, "seebeck_mass_in_electron_masses": {"300 K": [0.33, 0.33, 0.34, 0.64], "600 K": [0.34, 0.34, 0.35, 0.75], "900 K": [0.4, 0.4, 0.41, 0.79]}, "highest_power_factor_over_relaxation_time_1e10_W_per_m_K2_s": {"300 K": 1.4, "600 K": 3.7, "900 K": 5.3}, "doping_at_that_power_factor_per_cm3": {"300 K": 1e+21, "600 K": 1e+21, "900 K": 1e+21}, "seebeck_coefficient_at_that_power_factor_microvolt_per_K": {"300 K": 15, "600 K": 25, "900 K": 28}, "overlap_of_these_bands_eV": 0.79}, "ground_state": {"method": "r²SCAN", "program": "our DFT code", "energy_above_hull_meV_per_atom": 0, "magnetic_order_without_4f_moments": "none"}, "notes_on_the_results": {"notes": ["The bands are r²SCAN's, corrected by a fit to HSE06's own levels at 54 k-points. Near the edges the fit misses a point that is left out of it by about 7 meV, on average.", "The bands have an overlap of 0.79 eV, against an overlap of 0.70 eV in r²SCAN. A narrow gap or an overlap can change much with the method, and these results with it. The 4f electrons of Dy are held in the core. That leaves out their moments, which would scatter the carriers, and their levels, which may lie in the gap and trap them.", "Within 0.3 eV of their top, the valence bands have maxima at Γ (one valley, shared by 2 bands).", "These bands leave out spin–orbit coupling, which our DFT code can't give with the PAW files that we made to hold 4f in the core. It would change the coefficient wherever it splits or moves a band's edge, and may well split the holes', which several bands share. In VASP's r²SCAN, the bands have an overlap of 0.69 eV with it, and an overlap of 0.70 eV without.", "BoltzTraP2 interpolated the bands from 623 k-points that symmetry leaves distinct, and misses further points in and around the overlap by about 1 meV.", "If the real crystal has a gap, even HSE06 may leave it too narrow or closed, since the structure was relaxed without one, which can move the bonds that set it.", "The undoped crystal's own electrons and holes change the coefficient by 10 μV/K or more up to 10²⁰ per cm³ at 300 K, up to 10²¹ at 600 K and up to 10²¹ at 900 K, and the second set's often at heavier doping and lower temperature too. Those values, of which some even have their sign reversed, hang on the overlap, and on giving electrons and holes the same relaxation time.", "The undoped values hang on the overlap, and the coefficient above all on the assumption that electrons and holes have the same relaxation time. At 300, 600 and 900 K the two sets disagree even in its sign, so the bands alone don't settle it.", "The highest power factor is sought among the dopings of 10¹⁷ to 10²¹ per cm³ that give the coefficient the carriers' own sign, and leave the Fermi level within 0.5 eV of the overlap. At 300, 600 and 900 K it is still rising at one of those limits. At 300, 600 and 900 K its coefficient is under 100 μV/K in size, so the carriers' own conduction of heat would leave a poor thermoelectric.", "The remaining notes are on the crystal's structure and ground state.", "Learned potentials relaxed some other structures of this formula and put them higher, and DFT didn't calculate them, so one may still be lower."]}, "run_times": {"this_property": ["Our DFT code, r²SCAN single point with band energies, 4 runs (9 atoms, 324 k-points): from 37 s (bands at 9 k-points) to 69 s (bands at 25 k-points) on 4 vCPUs (Intel Xeon), summing to 3.1 min.", "Our DFT code, r²SCAN single point with band energies, 5 runs (9 atoms, 324 k-points): from 11 s (bands at 123 k-points) to 25 s (bands at 126 k-points) on 16 vCPUs (Intel Xeon), summing to 96 s.", "Gaussian-process model of a hybrid's correction to the bands, 3 runs: 2 s each on 4 vCPUs (AMD EPYC), summing to 6 s.", "Our DFT code, HSE06 single point with band energies, 2 runs (9 atoms, 45 k-points, light settings): 2.3 min (bands at 25 k-points) and 4.7 min (bands at 20 k-points) on 16 vCPUs.", "BoltzTraP2, band interpolation and Boltzmann transport (9 atoms, 12 bands, 623 irreducible k-points): 18 s on 4 vCPUs (AMD EPYC).", "BoltzTraP2, band interpolation and search for valleys (9 atoms, 12 bands, 623 irreducible k-points): 17 s on 4 vCPUs (AMD EPYC).", "Together these used 2.5 vCPU-hours."]}}